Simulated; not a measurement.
{"formula": "MgIrO4", "space_group": "Pnc2", "property": "relaxed structure and formation energy", "method": {"name": "r²SCAN", "program": "Our DFT code, and our DFT code for spin–orbit coupling, in r²SCAN's locally collinear form", "known_error": "On oxides and halides in our tests, it missed measured formation enthalpies by 0.07 eV per atom and volumes by 1% on average. Its competing phases and elements may have used any of our builds. Put on one zero, their energies agreed within 0.13 meV per atom in nine of ten, but about one magnetic run in fifty ended in another state."}, "notes": ["A learned potential took the relaxation's first steps, and DFT finished it. No distortion of lower symmetry was looked for, except any that an order of spins or orbitals brings, so the crystal may be unstable against one.", "The hull is built from a list of measured and predicted phases of these elements, in the same method. Most of those were relaxed by a learned potential and then loosely by DFT, which in a few left the potential's cell as it was.", "In our tests the cohesive energies of 22 transition metals missed by 0.4 eV per atom on average, and a compound carries its elements' errors in proportion.", "A label such as O1 counts that element's sites, in the structure's order.", "The formation energy is relative to hcp Mg, fcc Ir and O₂ molecules.", "Without a U, r²SCAN can turn an insulating oxide or halide with moments into a metal.", "The magnetic orders were compared without spin–orbit coupling, which is strong on Ir, and can change which is lowest.", "r²SCAN can give a metal moments that are too large, or that the real one lacks, and can choose the wrong order."], "caution": "Some of these results are doubtful; see the notes after them.", "structure": {"cell": {"a": 5.171, "b": 4.481, "c": 5.521}, "sites": [["Mg", "2a", 0, 0, 0], ["Ir", "2b", 0.5, 0, 0.2959], ["O", "4c", 0.1894, 0.2141, 0.2828], ["O", "4c", 0.3434, 0.745, 0.542]], "relaxed_in": "r²SCAN", "before_relaxation": {"source": "a calculated one from the Alexandria database", "space_group": "Pnc2", "cell": {"a": 5.239, "b": 4.516, "c": 5.572}, "sites": [["Mg", "2a", 0, 0, 0], ["Ir", "2b", 0.5, 0, 0.2947], ["O", "4c", 0.1876, 0.2147, 0.2824], ["O", "4c", 0.3444, 0.7453, 0.5397]]}}, "values": {"formation_energy_eV_per_atom": -1.456, "energy_above_hull_meV_per_atom": 53, "cohesive_energy_eV_per_atom": 4.82, "band_gap_eV": 0.0, "states_at_fermi_level_per_eV_per_atom": 0.1, "unenhanced_sommerfeld_coefficient_mJ_per_K2_per_mol_of_atoms": 0.25, "density_g_per_cm3": 7.28, "volume_Å3_per_atom": 10.66, "magnetic_order": "antiferromagnetic", "kind_of_order_is_decided_in_this_method": true, "net_moment_μB_per_formula_unit": 0.0, "formation_energy_with_spin_orbit_eV_per_atom": -1.472, "band_gap_with_spin_orbit_eV": 0.0, "states_at_fermi_level_with_spin_orbit_per_eV_per_atom": 0.17, "dimensions_of_bonding": 3, "is_polar": true, "nearest_neighbours_Å": {"Ir–O": 1.87, "Mg–O": 2.01}, "neighbours": {"Mg": "6 O (2 at 2.01, 2 at 2.08 and 2 at 2.10 Å) [MgO₆ octahedron, angles 76 to 107°]", "Ir": "6 O (2 at 1.87, 2 at 1.95 and 2 at 1.96 Å) [IrO₆ octahedron, angles 85 to 95°]", "O1": "1 Ir at 1.87 Å and 2 Mg at 2.01 and 2.08 Å", "O2": "2 Ir at 1.95 and 1.96 Å and 1 Mg at 2.10 Å"}, "shortest_distances_of_other_pairs_Å": {"Mg–Ir": 3.06, "Mg–Mg": 3.56, "Ir–Ir": 3.56}, "lowest_mixture_of_other_formulas": [{"formula": "MgIr2O6", "space_group": "P4_2/mnm", "share_of_atoms": 0.75, "formation_energy_eV_per_atom": -1.348, "structure_is_by_analogy": true}, {"formula": "MgO", "space_group": "Fm-3m", "share_of_atoms": 0.167, "formation_energy_eV_per_atom": -2.973, "structure_is_from": "the Materials Project"}, {"formula": "O2", "space_group": "C2/m", "share_of_atoms": 0.083, "formation_energy_eV_per_atom": -0.028, "structure_is_from": "the Materials Project"}], "energy_above_that_mixture_meV_per_atom": 53}, "notes_on_the_results": {"notes": ["The values with spin–orbit coupling rest on a further run, with no atom moved and the spins started along c. All the others leave it out. In our tests on six compounds, our DFT code and VASP differed by 0.01 eV per atom on average in the coupling's effect on the formation energy. The states vary steeply with energy near the Fermi level, so their average can be far from the density at that level itself.", "The states at the Fermi level are averaged over about 0.1 eV. Its bands overlap so little that this average may be what gives it most of them, so they and the Sommerfeld coefficient are only rough.", "Through its 6 O, Mg shares edges with 2 Ir, and corners with 4 Mg (Mg–O–Mg 121°) and 4 Ir. Through its 6 O, Ir shares edges with 2 Mg, and corners with 4 Mg and 4 Ir (Ir–O–Ir 131°).", "Another structure of this formula, one from OQMD in space group P2_1/c, is level with the crystal, and has nearly the same volume.", "A non-collinear magnetic order, of which none was calculated, is likely to be lower.", "In its magnetic order, a distortion shifts atoms by up to 0.01 Å, which is averaged out in the structure that is given.", "It has no gap, as the valence and conduction bands overlap, by at least 0.13 eV.", "With spin–orbit coupling it has no gap, as the valence and conduction bands overlap by at least 0.20 eV. Without it there is none, as they overlap by at least 0.13 eV. The two overlaps come from different k-points, so a change in them needn't all be the coupling's.", "The spins' common axis was held where it started, and another may be lower in energy.", "With spin–orbit coupling, Ir's spin density can point many ways within each atom, and r²SCAN has no unique form for that. The run with it takes the locally collinear form, which follows the spin's direction at each point. The gap and Ir's spin can depend strongly on that choice, and on the code. The projected form, which is our DFT code's default and takes only the spin along one axis, tends to give narrower gaps, and the multicollinear form wider ones. None is known to be the most accurate. We haven't tested this form's energies or densities of states against another code."]}, "run_times": {"relaxation_and_ground_state": ["The learned potential PET-MAD, first guess at the structure, which DFT may not use (12 atoms): 10 s on 4 vCPUs (AMD EPYC).", "Our DFT code, r²SCAN single point, 6 runs (12 atoms): from 9 s (240 k-points, light settings) to 22 s (240 k-points, spin-polarised, light settings) on 4 vCPUs (AMD EPYC), summing to 99 s.", "Our DFT code, r²SCAN single point, 13 runs (spin-polarised): from 11 s (12 atoms, 240 k-points, light settings) to 43 s (24 atoms, 360 k-points) on 16 vCPUs (AMD EPYC), summing to 4.0 min.", "Our DFT code, r²SCAN relaxation, 3 runs (spin-polarised): from 12 s (12 atoms, 300 k-points, 5 steps) to 45 s (24 atoms, 180 k-points, 5 steps) on 16 vCPUs (AMD EPYC), summing to 83 s.", "Our DFT code, r²SCAN single point with band energies, 2 runs (24 atoms, 360 k-points, spin-polarised): 48 s (bands at 28 k-points) and 93 s (bands at 258 k-points) on 16 vCPUs (AMD EPYC).", "Our DFT code, r²SCAN single point with band energies (24 atoms, 90 k-points, bands at 12 k-points, with the density of states on a finer mesh, spin-polarised): 63 s on 16 vCPUs (Intel Xeon).", "Our DFT code, r²SCAN+SOC single point with band energies (24 atoms, 90 k-points, bands at 12 k-points, with a search for the band edges over many further k-points, with the density of states on a finer mesh): 5.5 min on 16 vCPUs (Intel Xeon).", "Together these used 3.9 vCPU-hours."]}}